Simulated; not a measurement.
{"formula": "HfS2", "space_group": "P-3m1", "property": "a dopant's or impurity's charge states, levels and formation energy", "of": {"defect": "interstitial Cr"}, "series": ["Guests between the atoms in HfS2 (P-3m1)", "Cr between the atoms in different crystals"], "results": {"r²SCAN+rVV10": {"method": {"name": "r²SCAN+rVV10 supercell at one k-point, searched from several starting structures in PBEsol, corrected for its size, and set against HSE06's band edges", "program": "VASP 6.6.1 for the supercells and the alignment of the band edges, and our DFT code for the host's permittivities, gap in HSE06 and competing phases, with our own scripts for the search, the relaxations and the size correction", "known_error": "As it's run here, against 10 measured levels of interstitials (all in Si or Ge), this method was 0.08 eV off on average, or 7% of the gap (18% at worst), where guessing mid-gap is 27% off. Any that it didn't find in the gap (2) count as at its edge. That passed our mark. The tests of the method as it's run here weren't blind: the calculation, and our rules for which values count, were refined after results on those cases had been seen, though nothing was fitted to them. Formation energies were checked only for 8 interstitial 3d metals in Si, and were 0.43 eV (16%) from measured ones on average, and mostly too low.", "formation_energies": "They are VASP's, and aren't shifted to our DFT code's, since no repeat in that code gave one. Only one of the host's elements is set by our DFT code's formation energy of the host. VASP's PAW files here are lighter, and on 247 binary compounds such files' formation energies differed from our DFT code's by 2% on average, but by up to 0.6 eV an ion in oxides."}, "values": {"stable_charges": null, "transition_levels": null, "formation_energy_with_fermi_level_at_valence_band_top_eV": null, "formation_energy_with_fermi_level_in_mid_gap_eV": null}}, "HSE06": {"method": {"name": "HSE06 supercell at one k-point, with the atoms relaxed from where r²SCAN+rVV10 left them after a search in PBEsol, and corrected for its size", "program": "Our DFT code, after the semilocal runs in VASP 6.6.1, with our own scripts for the search, the relaxations and the size correction", "known_error": "As it's run here, against 9 measured levels of interstitials (all in Si or Ge), this method was 0.13 eV off on average, or 12% of the gap (28% at worst), where guessing mid-gap is 26% off. Any that it didn't find in the gap (2) count as at its edge. That missed our pass mark, since it lacked over a fifth of the levels. It gave no value for 1 more. The tests of the method as it's run here weren't blind: the calculation, and our rules for which values count, were refined after results on those cases had been seen, though nothing was fitted to them."}, "values": {"stable_charges": null, "transition_levels": null}}, "DD-RSH-CAM": {"method": {"name": "DD-RSH-CAM supercell at one k-point, with the atoms relaxed from where r²SCAN+rVV10 left them after a search in PBEsol, and corrected for its size", "program": "Our DFT code, after the semilocal runs in VASP 6.6.1, with our own scripts for the search, the relaxations and the size correction", "known_error": "As it's run here, against 9 measured levels of interstitials (all in Si or Ge), this method was 0.23 eV off on average, or 20% of the gap (54% at worst), and mostly too high, where guessing mid-gap is 26% off. Any that it didn't find in the gap (2) count as at its edge. That missed our pass mark, since it lacked over a fifth of the levels. It gave no value for 1 more. The tests of the method as it's run here weren't blind: the calculation, and our rules for which values count, were refined after results on those cases had been seen, though nothing was fitted to them."}, "values": {"stable_charges": null, "transition_levels": null}}}, "explaining_quantities": {"about": "These are for the first supercell, and the charges that came out stable, except those whose energy is only an estimate. Each functional relaxes from the last one's structure, and stops once it's predicted to gain under 8 meV more (16 in r²SCAN, after its first step), so distances may be a few hundredths of an Å off its own minimum, or still the last one's. One k-point can split bonds that should be equal, by as much as 6% for a soft centre in a narrow gap, and so a splitting of that size doesn't show a real distortion. A guest's move off its site may be false too. Orbitals are Kohn–Sham ones at the supercell's one k-point, which misses the band edges, and count from that functional's own valence-band top with no correction for the cell's charge, so they aren't transition levels. The nearest atoms needn't all be bonded.", "host_band_edges_on_r²SCAN+rVV10's_structure_with_the_mean_potentials_aligned": {"r²SCAN+rVV10": {"valence_band_top_eV": 0.0, "conduction_band_bottom_eV": 1.35}, "HSE06": {"valence_band_top_eV": -0.3}}, "r²SCAN+rVV10": {"moments_and_shares": "within VASP's atomic spheres", "by_charge": {"+3": {"is_settled": false, "nearest_atoms_Å": {"S": [2.46, 2.46, 2.46, 2.46, 2.46, 2.46]}, "largest_move_of_a_host_atom_Å": 0.3, "the_cell's_moment_μB": 3, "moment_on_the_guest_μB": 2.75, "highest_filled_orbital": {"eV": -0.3, "percent_on_the_guest": 2}, "lowest_empty_orbital": {"eV": 0.97, "percent_on_the_guest": 55}}, "+2": {"is_settled": false, "nearest_atoms_Å": {"S": [2.48, 2.48, 2.49, 2.5, 2.58, 2.59]}, "largest_move_of_a_host_atom_Å": 0.29, "the_cell's_moment_μB": 4, "moment_on_the_guest_μB": 3.23, "highest_filled_orbital": {"eV": 0.77, "percent_on_the_guest": 62}, "lowest_empty_orbital": {"eV": 1.26, "percent_on_the_guest": 54}}, "+1": {"is_settled": false, "nearest_atoms_Å": {"S": [2.55, 2.55, 2.55, 2.55, 2.55, 2.56]}, "largest_move_of_a_host_atom_Å": 0.26, "the_cell's_moment_μB": 5, "moment_on_the_guest_μB": 3.5, "highest_filled_orbital": {"eV": 1.14, "percent_on_the_guest": 58}, "lowest_empty_orbital": {"eV": 1.48, "percent_on_the_guest": 4}}}}, "HSE06": {"moments_and_shares": "Hirshfeld's and Voronoi's, in our DFT code", "by_charge": {"+3": {"is_settled": false, "nearest_atoms_Å": {"S": [2.45, 2.45, 2.45, 2.45, 2.45, 2.45]}, "largest_move_of_a_host_atom_Å": 0.31, "the_cell's_moment_μB": 3, "moment_on_the_guest_μB": 2.94, "highest_filled_orbital": {"eV": -0.3}, "lowest_empty_orbital": {"eV": 1.6, "percent_on_the_guest": 38}}, "+2": {"is_settled": false, "nearest_atoms_Å": {"S": [2.49, 2.49, 2.5, 2.5, 2.61, 2.62]}, "largest_move_of_a_host_atom_Å": 0.29, "the_cell's_moment_μB": 4, "moment_on_the_guest_μB": 3.56, "highest_filled_orbital": {"eV": 0.33, "percent_on_the_guest": 44}, "lowest_empty_orbital": {"eV": 2.01, "percent_on_the_guest": 3}}, "+1": {"is_settled": false, "nearest_atoms_Å": {"S": [2.55, 2.55, 2.56, 2.56, 2.56, 2.57]}, "the_cell's_moment_μB": 5, "moment_on_the_guest_μB": 3.93, "highest_filled_orbital": {"eV": 1.32, "percent_on_the_guest": 44}, "lowest_empty_orbital": {"eV": 2.04, "percent_on_the_guest": 2}}}}, "DD-RSH-CAM": {"moments_and_shares": "Hirshfeld's and Voronoi's, in our DFT code", "by_charge": {"+3": {"is_settled": false, "nearest_atoms_Å": {"S": [2.46, 2.45, 2.46, 2.46, 2.46, 2.46]}, "largest_move_of_a_host_atom_Å": 0.34, "the_cell's_moment_μB": 3, "moment_on_the_guest_μB": 3.01, "highest_filled_orbital": {"eV": -0.32}, "lowest_empty_orbital": {"eV": 2.0, "percent_on_the_guest": 27}}, "+2": {"is_settled": false, "nearest_atoms_Å": {"S": [2.5, 2.5, 2.51, 2.51, 2.63, 2.63]}, "largest_move_of_a_host_atom_Å": 0.32, "the_cell's_moment_μB": 4, "moment_on_the_guest_μB": 3.65, "highest_filled_orbital": {"eV": -0.14, "percent_on_the_guest": 19}, "lowest_empty_orbital": {"eV": 2.24, "percent_on_the_guest": 2}}}}}, "structure": {"host": {"relaxed_in": "r²SCAN+rVV10", "relaxed_by": "our DFT code", "cell": {"a": 3.63, "c": 5.88}, "sites": [["Hf", "1a", 0, 0, 0], ["S", "2d", "1/3", "2/3", 0.2446]], "starting_structure": "a calculated one from the Materials Project"}, "defect_in_r²SCAN+rVV10": {"supercell_vectors_Å": [[10.891, 0.0, 0.0], [5.446, 9.432, 0.0], [0.0, 0.0, 11.76]], "the_16_nearest_atoms_from_the_guest_by_charge_Å": {"+3, not settled": [["S", 0.0, -1.96, 1.48], ["S", 0.0, 1.96, -1.48], ["S", 1.7, 0.99, 1.48], ["S", -1.7, -0.99, -1.48], ["S", -1.7, 0.99, 1.48], ["S", 1.7, -0.98, -1.48], ["Hf", -0.01, 0.0, 3.24], ["Hf", 0.01, 0.0, -3.24], ["S", -3.6, 2.08, -1.44], ["S", 3.61, -2.07, 1.44], ["S", 0.0, -4.16, -1.43], ["S", 0.0, 4.16, 1.43], ["S", -3.62, -2.08, 1.43], ["S", 3.61, 2.08, -1.43], ["Hf", 1.81, 3.18, 2.9], ["Hf", -1.81, -3.18, -2.9]], "+2, not settled": [["S", 1.72, 0.98, 1.5], ["S", -1.72, -0.97, -1.51], ["S", -1.73, 0.98, 1.51], ["S", 1.73, -0.97, -1.52], ["S", 0.0, -2.06, 1.56], ["S", 0.0, 2.07, -1.56], ["Hf", -0.01, -0.04, 3.22], ["Hf", 0.01, 0.05, -3.22], ["S", 0.0, -4.15, -1.46], ["S", 0.0, 4.15, 1.46], ["S", 3.61, -2.12, 1.47], ["S", -3.6, 2.12, -1.48], ["S", -3.61, -2.12, 1.47], ["S", 3.61, 2.13, -1.47], ["Hf", -1.8, -3.15, -2.94], ["Hf", 1.8, 3.15, 2.93]], "+1, not settled": [["S", 0.0, -2.03, 1.54], ["S", -1.75, -1.01, -1.55], ["S", 1.76, 1.02, 1.54], ["S", -1.76, 1.02, 1.54], ["S", 0.0, 2.03, -1.55], ["S", 1.76, -1.01, -1.55], ["Hf", 0.0, 0.0, 3.2], ["Hf", 0.01, 0.01, -3.2], ["S", 0.01, -4.17, -1.49], ["S", 0.0, 4.18, 1.48], ["S", -3.62, -2.08, 1.48], ["S", 3.62, -2.09, 1.48], ["S", -3.62, 2.09, -1.49], ["S", 3.63, 2.09, -1.48], ["Hf", 3.64, -0.01, 2.93], ["Hf", 1.84, -3.15, 2.93]]}}}, "notes": {"on all the methods": ["Charges from +4 to 0 were calculated, in a supercell of 54 atoms whose images lie 10.9 Å apart. There, at one mean-value k-point, away from Γ, VASP relaxed 27 defect structures with PBEsol, and then, with r²SCAN+rVV10, the best at each charge that the defect held. A relaxation stops, often at its first step in the second functional, once it is predicted to gain under 4 meV more in the first or 8 meV in the second (16 after its first step), and that gain is counted. One that runs out of steps may have up to 50 meV left. The size correction (after Kumagai and Oba) uses a static permittivity of 5 to 36 by axis.", "Only its likeliest places were calculated, so a lower one may have been missed.", "A guest that takes a host atom's site, and leaves that atom between the others, can count as this defect too, but the search often misses such forms. The values aren't compared with those of the two as separate defects, which may cost less.", "Only the nearest neighbours are listed, so longer bonds may be left out.", "Every value leaves out spin–orbit coupling, which in r²SCAN+rVV10 hardly changes the host's gap.", "The host was relaxed with its symmetry kept. On a coarser k-mesh that both codes took, VASP's gap with the supercell's PAW files differs from our DFT code's in HSE06 by −0.019 eV (−1.0%), and in DD-RSH-CAM by −0.070 eV (−3.4%). The conduction-band bottom is set by our DFT code's gap, so depths below it from VASP's cells would change by as much against VASP's own.", "DD-RSH-CAM's share of exact exchange comes from the electronic permittivity in r²SCAN, and wasn't made self-consistent. Fitted to the screening in the random-phase approximation on r²SCAN's bands, its inverse range is 1.31 Å⁻¹.", "The search can miss a lower structure. In the quickest 59 settled defects of a random sample, twelve further random starting structures at each charge that they held lowered the least energy at some Fermi level by over 0.1 eV in 8, in r²SCAN's first supercell, and by up to 1.3 eV (26% of that gap). This record's search had no such random structures.", "These energies are the first supercell's alone, at one k-point. ", "To scale any error here, 0.1 eV is 5.4% of this crystal's gap in HSE06. The tests and other runs of ours that the methods' notes cite mostly used earlier builds of the programs."], "on r²SCAN+rVV10": ["The band edges are HSE06's, by our DFT code, 1.9 eV apart, with the top placed by VASP. Aligned by the mean electrostatic potential, HSE06's valence-band top lies 0.30 eV below r²SCAN+rVV10's, and its conduction-band bottom 0.20 eV above r²SCAN+rVV10's, whose gap is 1.35 eV with the supercell's settings. Unless it is said below, a deep level stays put while those edges move, so its depth changes by that edge's shift.", "The defect's levels aren't settled, since at a charge of +4 a run didn't finish or didn't settle.", "The study goes on without counting those runs of the defect, so none of the numbers below is settled. That leaves no calculated state at a charge of +4, though one there may be stable. It may lie far lower, so any formation energy below may be far too high, and any charge beyond those that were calculated is a guess. It isn't known whether the defect can turn negative.", "At a charge of +3, with three unpaired electrons and 91% of the atoms' spin on one Cr, it has 6 S at 2.46 Å. At a charge of +2, with four unpaired electrons and 90% of the atoms' spin on one Cr, it has 6 S at 2.48 to 2.59 Å. At a charge of +1, with five unpaired electrons and 83% of the atoms' spin on one Cr, it has 6 S at 2.55 Å.", "Where the energy is below zero, the defect would form until it had moved the Fermi level.", "At a charge of +2 the defect can capture a hole from the valence-band top, which frees 1.20 eV. Its luminescence isn't settled, since its levels aren't, so these numbers are only for information. The atoms then move, by 3.3 amu^½ Å in mass-weighted distance, and give 0.50 eV to phonons, so the emission peaks at 0.70 eV. Of that relaxation, 0.27 eV is the correction for the cell's size, mostly for the ions' polarisation beyond it. The motion and its forces are only those within the cell. By the forces that set off that motion, the phonons' mean energy is 34 meV, and so the Huang–Rhys factor is 14. That makes the band 0.31 eV wide at half its height in the cold, and 0.40 eV at 300 K. The two states' parabolas cross 0.25 eV up, which is the classical barrier to capture without light. Any error in HSE06's gap passes into these energies.", "Where Cr has a partly filled d or f shell, its levels are less sure, since r²SCAN misplaces such a shell.", "These further numbers aren't settled. By r²SCAN+rVV10's own states, at +3, +2, +1 and 0, (+1/0) lies 0.10 eV inside the conduction band. A carrier in a wide orbital is counted from its band edge there, and moves with it from r²SCAN to HSE06. The energy of so spread an electron depends on the cell. At its one k-point, the perfect crystal's lowest empty level lies 0.23 eV above the conduction-band bottom.", "The chemical potentials rest on energies at 0 K in r²SCAN+rVV10, by our DFT code, of the elements, the host and any competing phases, each relaxed within its symmetry and searched for lower magnetic states in small cells. Those phases were picked from lists of known and predicted crystals by earlier calculations and learned potentials' estimates, so one may have been missed. Unmeasured cells that seem to be only the host with a little of the guest weren't counted."], "on HSE06": ["The defect's levels aren't settled, since at a charge of +4 a run didn't finish or didn't settle. The study goes on without counting those runs of the defect, so none of the numbers below is settled. That leaves no calculated state at a charge of +4, though one there may be stable. It may lie far lower, so any formation energy below may be far too high, and any charge beyond those that were calculated is a guess.", "Our DFT code then relaxed the perfect cell and four of the defect's structures in HSE06, on the same lattice but without dispersion forces. The perfect cell's atoms moved by up to 0.01 Å, which gained 0.01 eV, and the defect's structures were given the same moves beforehand. The valence-band top and the gap of 1.86 eV are HSE06's by our DFT code for the crystal's own cell, whose atoms were relaxed likewise, but on a k-mesh and with its symmetry kept. That widened the gap by 0.01 eV.", "At each structure's end our DFT code searched for a lower electronic state, with the net spin free. The atoms were held in that search, so it can miss a state that is lower only once they have moved. For the states that count it found none more than 0.03 eV lower.", "It isn't known whether the defect can turn negative.", "At a charge of +3, with three unpaired electrons and 94% of the atoms' spin on one Cr, it has 6 S at 2.45 Å. At a charge of +2, with four unpaired electrons and 89% of the atoms' spin on one Cr, it has 6 S at 2.49 to 2.62 Å. At a charge of +1, with five unpaired electrons and 79% of the atoms' spin on one Cr, it has 6 S at 2.56 Å.", "The defect's own relaxation in HSE06 gained 0.03 eV at +3, 0.03 eV at +2, 0.04 eV at +1 and 0.04 eV at 0.", "At a charge of +2 the defect can capture a hole from the valence-band top, which frees 1.00 eV. Its luminescence isn't settled, since its levels aren't, so these numbers are only for information. The atoms then move, by 4.1 amu^½ Å in mass-weighted distance, and give 0.60 eV to phonons, so the emission peaks at 0.40 eV. Of that relaxation, 0.26 eV is the correction for the cell's size, mostly for the ions' polarisation beyond it. The motion and its forces are only those within the cell. By the forces that set off that motion, the phonons' mean energy is 36 meV, and so the Huang–Rhys factor is 17. That makes the band 0.35 eV wide at half its height in the cold, and 0.45 eV at 300 K. The two states' parabolas cross 0.07 eV up, which is the classical barrier to capture without light. Any error in HSE06's gap passes into these energies.", "Where Cr has a partly filled d or f shell, its levels are less sure, since its starting structures and spins come from semilocal functionals, and a hybrid too can misplace such a shell.", "These further numbers aren't settled. By HSE06's own states, at +3, +2, +1 and 0, (+1/0) lies 0.06 eV inside the conduction band. The energy of so spread an electron depends on the cell. At its one k-point, the perfect crystal's lowest empty level lies 0.24 eV above the conduction-band bottom, and the electron gains up to 0.11 eV by exchange with itself."], "on DD-RSH-CAM": ["The defect's levels aren't settled, since at a charge of +4 a run didn't finish or didn't settle. The study goes on without counting those runs of the defect, so none of the numbers below is settled. That leaves no calculated state at a charge of +4, though one there may be stable. It may lie far lower, so any formation energy below may be far too high, and any charge beyond those that were calculated is a guess.", "Our DFT code then relaxed the perfect cell and four of the defect's structures in DD-RSH-CAM, on the same lattice but without dispersion forces. The perfect cell's atoms moved by up to 0.01 Å, which gained 0.02 eV, and the defect's structures were given the same moves beforehand. The valence-band top and the gap of 2.07 eV are DD-RSH-CAM's by our DFT code for the crystal's own cell, whose atoms were relaxed likewise, but on a k-mesh and with its symmetry kept. That hardly changed the gap. DD-RSH-CAM's share of exact exchange falls from 100% at short range to 13% at long range, which is the inverse of the crystal's electronic permittivity, and is half way between at 0.4 Å. Where a band edge is made of d levels whose shell isn't full, DD-RSH-CAM's gap can be far too wide: by 1 to 3 eV in the monoxides from MnO to NiO (Liu et al., 2020, J. Phys.: Condens. Matter 32, 015502). In our tests it is 0.7 eV too wide in TiO₂, whose shell is empty, and in LiCoO₂, whose cobalt has no moment, it is 6.5 eV where HSE06 gives 4.2.", "At each structure's end our DFT code searched for a lower electronic state, with the net spin free. The atoms were held in that search, so it can miss a state that is lower only once they have moved. For the states that count it found none more than 0.03 eV lower.", "As the Fermi level rises through the gap, the defect's charge goes from +3 to +2, then +1, then 0. (+3/+2) lies 0.87 eV above the valence-band top and 1.19 eV below the conduction-band bottom. (+2/+1) isn't settled: at a charge of +1, a further electron may well be held like the one before it, but this method can't show by how much. (+1/0) isn't settled: at a charge of +1, a further electron may well be held like the one before it, but this method can't show by how much. It isn't known whether the defect can turn negative.", "That puts (+3/+2) 0.65 eV and (+2/+1) 0.31 eV below HSE06's conduction-band bottom.", "At a charge of +3, with three unpaired electrons and 96% of the atoms' spin on one Cr, it has 6 S at 2.46 Å. At a charge of +2, with four unpaired electrons and 91% of the atoms' spin on one Cr, it has 6 S at 2.50 to 2.63 Å.", "In DD-RSH-CAM some of the charge is in a band at a charge of 0, so that state is left out.", "The defect's own relaxation in DD-RSH-CAM gained 0.02 eV at +3, 0.05 eV at +2 and 0.09 eV at +1.", "At a charge of +3 the defect can capture an electron from the conduction-band bottom, which frees 1.19 eV. Its luminescence isn't settled, since its levels aren't, so these numbers are only for information. The atoms then move, by 4.8 amu^½ Å in mass-weighted distance, and give 0.52 eV to phonons, so the emission peaks at 0.67 eV. Of that relaxation, 0.11 eV is the correction for the cell's size, mostly for the ions' polarisation beyond it. The motion and its forces are only those within the cell. By the forces that set off that motion, the phonons' mean energy is 37 meV, and so the Huang–Rhys factor is 14. That makes the band 0.32 eV wide at half its height in the cold, and 0.42 eV at 300 K. The two states' parabolas cross 0.22 eV up, which is the classical barrier to capture without light. Any error in DD-RSH-CAM's gap passes into these energies.", "Where Cr has a partly filled d or f shell, its levels are less sure, since its starting structures and spins come from semilocal functionals, and a hybrid too can misplace such a shell.", "These further numbers aren't settled. A state at a charge of 0 isn't counted, since some of the charge is in a band. If it is counted, then by DD-RSH-CAM's own states, at +3, +2, +1 and 0, the metastable (+1/0) lies 0.14 eV below the conduction-band bottom, (+2/0) lies 0.06 eV below the conduction-band bottom and (+2/+1) lies 0.02 eV inside the conduction band. The energy of so spread an electron depends on the cell. At its one k-point, the perfect crystal's lowest empty level lies 0.25 eV above the conduction-band bottom, and the electron gains up to 0.23 eV by exchange with itself."]}, "run_times": ["HSE06 single point, with a search for lower states, in our DFT code, 2 runs (54 to 55 atoms): 393 to 422 s each on 8 vCPUs (AMD EPYC).", "HSE06 relaxation, with a search for lower states, in our DFT code, 5 runs (54 to 55 atoms): 241 to 5,728 s each on 8 vCPUs (AMD EPYC, Intel Xeon).", "HSE06 band edges of the host in our DFT code, 2 runs (3 atoms): 14 to 30 s each on 16 vCPUs (Intel Xeon).", "HSE06 relaxation of the host's own cell in our DFT code (3 atoms): 13 s on 8 vCPUs (Intel Xeon).", "DD-RSH-CAM single point, with a search for lower states, in our DFT code, 2 runs (54 to 55 atoms): 609 to 2,259 s each on 8 vCPUs (Intel Xeon).", "DD-RSH-CAM relaxation, with a search for lower states, in our DFT code, 6 runs (54 to 55 atoms): 622 to 7,610 s each on 8 vCPUs (AMD EPYC, Intel Xeon).", "DD-RSH-CAM band edges of the host in our DFT code, 2 runs (3 atoms): 13 to 16 s each on 16 vCPUs (AMD EPYC, Intel Xeon).", "DD-RSH-CAM relaxation of the host's own cell in our DFT code (3 atoms): 11 s on 8 vCPUs (AMD EPYC)."]}